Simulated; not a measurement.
{"material": "amorphous SiO₂/largely crystalline HfO₂ with an oxide layer of Ra", "family": "dipole layers between amorphous silica and largely crystalline hafnia", "design": {"dopant": "Ra", "codopant": null, "share": 50}, "added_cations_1e14_per_cm2": {"Ra": 7.26}, "method": "Learned potentials made this structure. NEP89 quenched the two films, and PET-MAD relaxed them, and then, with every mass set to 25 u, melted the middle of the stack at 5000 K, held it at 3200 K for 4.5 ps, cooled it to 1400 K in 9 ps and then to 100 K, and relaxed it. r²SCAN at 500 eV (PAW, Γ point, dipole correction) then relaxed it for up to 12 steps, towards 0.12 eV/Å. Atoms tagged 0 stayed where the potentials put them, and those tagged 2 moved as one body. The undoped stacks' and crystalline oxides' values were calculated beforehand in the DFT code, with the same PAW files. A threshold shift is the vacuum step of a blank, which is the same stack with a layer of HfO₂, less this stack's.", "check_against_measurements": "This method missed its check: for six elements, differences between mean shifts were 0.32 V off, where 0.25 was allowed and predicting no change gives 0.44. That supports a large change's direction, and not its size. The other quantities are unchecked. No measured shift was compared for Ra.", "limits": "There is no silicon channel, gate metal or fixed charge, and the layer was put at the interface by hand. The potentials have no explicit long-range electrostatics. PET-MAD's energies favour large dipoles more than r²SCAN's do, so it probably exaggerates differences between layers. The slab's free faces can set its gap. The melt's height is fixed by an assumed volume for each oxide, which the added thickness mostly repeats.", "note": "This is one small glass. Its step scatters from glass to glass by 0.6 to 1.2 V, depending on the layer, so only the mean of many is a prediction. A state's shares are as the DFT code divides it among the atoms, and another division would give other shares.", "zero_of_the_shifts": "The blank only adds HfO₂ to HfO₂, which should shift nothing, yet its vacuum step lies 0.26 ± 0.05 V from that of the stack with no layer, for an unknown cause. So the zero of these shifts is unsure by about that much, and those from the blank were mostly more negative than the measured ones.", "threshold_shift_of_all_cells_V": {"mean": -1.057, "standard_error": 0.083, "cells": 127, "mean_from_the_stack_with_no_layer": -0.793}, "r2SCAN": {"vacuum_step_hafnia_less_silica_eV": -0.386, "slab_gap_eV": 3.598, "highest_filled_state_shares": {"O": 0.95, "Si": 0.0, "Hf": 0.02, "Ra": 0.03}, "lowest_empty_state_shares": {"O": 0.64, "Si": 0.07, "Hf": 0.05, "Ra": 0.24}, "threshold_shift_V": -1.258, "largest_force_left_eV_per_angstrom": 0.106, "dopants": {"Ra": {"effective_coordination_number": 5.99, "oxygen_bond_angstrom": 2.808, "share_of_its_oxygens_on_Si": 0.36, "share_of_its_oxygens_on_Hf": 0.69}}, "Si_O_Si_bridges": 44, "oxygens_on_one_Si": 8, "O_O_bonds": 0}, "structure_from_the_learned_potentials": {"cell_angstrom": [10.5, 10.5, 30.0], "elements": "O Si Si O O Si Si O O Si O O Si O O O O O Si O O O O O O O O O Si O O Si O O O Si Si O O O Si O O O Si O O Si O O Si Si Si O Si O O O O Si O O Si Si Si O Si Si O O O O O O Hf O Hf Hf O O O O Hf Hf O Hf O O O O O O Hf Hf O O Hf Hf O O Hf O O Hf Hf O O O O Hf Hf O O Hf O O Hf O O O O O Hf O O Hf O Hf O Hf O O O O Hf O O O Hf O O O O Hf Ra Ra Ra O O Ra O Ra O O Ra Ra O O Ra O", "tags": "0111010000010110100011110101010100000000111101111010001110010101110110011122112221212211122212112211221222211112112111221212121112222212112211211111111111111111", "positions_angstrom": [[0.079, 10.281, 7.658], [8.909, 2.036, 10.824], [7.075, 5.659, 10.964], [1.029, 3.614, 9.844], [1.404, 2.57, 7.455], [6.928, 3.368, 9.087], [5.028, 10.358, 7.023], [2.867, 2.865, 5.344], [10.083, 4.404, 7.678], [9.795, 4.608, 6.067], [2.537, 8.238, 8.427], [8.405, 3.032, 9.674], [1.362, 2.436, 5.833], [9.102, 8.91, 11.76], [5.046, 0.297, 11.132], [9.0, 10.304, 5.499], [8.151, 6.833, 10.549], [5.268, 10.115, 8.602], [1.043, 3.939, 8.254], [8.203, 4.44, 5.716], [8.757, 9.088, 9.132], [5.658, 6.388, 11.464], [0.858, 4.958, 12.12], [0.758, 8.988, 10.203], [4.459, 1.349, 6.719], [2.183, 2.718, 12.165], [0.972, 0.906, 5.443], [4.254, 8.32, 10.388], [0.024, 10.211, 6.021], [0.736, 7.535, 12.411], [4.045, 9.175, 6.49], [5.958, 1.673, 11.385], [6.815, 3.069, 7.499], [0.403, 8.743, 5.5], [2.076, 5.134, 7.86], [9.358, 0.05, 8.711], [3.682, 5.298, 8.081], [0.218, 3.483, 5.306], [10.279, 6.094, 5.617], [7.656, 1.917, 5.38], [4.255, 6.738, 10.755], [0.691, 10.156, 12.759], [7.508, 4.88, 12.273], [5.31, 2.272, 12.691], [0.621, 7.326, 6.24], [3.976, 5.604, 9.647], [7.606, 1.396, 11.61], [5.288, 9.554, 10.11], [6.696, 8.994, 10.636], [2.228, 7.192, 6.029], [0.263, 9.011, 11.773], [4.264, 2.882, 6.19], [7.805, 0.562, 6.244], [8.265, 0.832, 7.79], [0.966, 3.408, 11.463], [5.876, 2.468, 9.957], [6.712, 4.91, 9.555], [6.435, 10.212, 6.24], [4.238, 3.925, 7.448], [0.76, 2.727, 16.629], [4.31, 6.599, 7.328], [1.243, 6.521, 10.038], [3.308, 7.849, 7.038], [1.499, 6.344, 11.611], [1.125, 7.838, 9.083], [9.713, 0.848, 10.06], [7.058, 3.302, 5.928], [8.181, 8.445, 10.484], [3.107, 6.456, 11.9], [5.545, 3.432, 5.311], [0.199, 7.421, 7.824], [9.977, 2.741, 11.822], [4.33, 7.12, 20.958], [6.978, 6.681, 20.309], [4.219, 3.785, 23.168], [0.337, 3.788, 24.643], [4.463, 9.09, 20.369], [8.062, 10.152, 18.98], [5.635, 5.54, 22.685], [3.105, 5.535, 22.88], [2.779, 0.284, 24.691], [4.107, 0.019, 15.962], [6.883, 2.034, 24.268], [5.53, 5.384, 20.497], [8.356, 5.536, 22.88], [6.884, 9.034, 24.269], [5.433, 4.997, 18.494], [0.092, 2.442, 18.114], [10.034, 9.313, 18.781], [8.028, 7.284, 24.692], [5.588, 3.788, 24.64], [5.632, 2.038, 22.683], [1.817, 5.436, 16.491], [1.634, 9.033, 24.27], [1.543, 3.29, 20.282], [3.334, 1.687, 18.488], [1.634, 5.534, 24.271], [4.22, 7.286, 23.17], [5.614, 2.284, 19.009], [0.713, 7.003, 16.998], [1.634, 2.034, 24.268], [0.338, 0.288, 24.642], [9.586, 3.868, 21.04], [9.471, 3.785, 23.168], [9.47, 7.287, 23.169], [0.337, 7.29, 24.645], [0.383, 2.039, 22.685], [7.162, 0.433, 17.31], [9.262, 5.717, 18.675], [0.476, 9.304, 20.578], [8.645, 5.685, 20.51], [3.106, 9.034, 22.88], [4.2, 3.702, 20.983], [5.179, 0.778, 17.39], [8.029, 0.284, 24.691], [2.38, 8.764, 20.02], [2.974, 1.991, 20.453], [9.54, 0.224, 21.026], [2.778, 7.282, 24.693], [3.105, 2.037, 22.879], [2.895, 5.254, 18.116], [8.355, 9.036, 22.88], [9.153, 7.352, 17.253], [2.78, 3.784, 24.694], [3.257, 5.985, 15.342], [9.469, 0.286, 23.167], [0.112, 4.146, 15.997], [10.33, 2.141, 20.21], [1.384, 0.69, 20.283], [4.219, 0.286, 23.168], [5.587, 0.29, 24.641], [0.385, 5.54, 22.686], [8.356, 2.036, 22.879], [5.587, 7.288, 24.644], [4.075, 3.548, 17.878], [0.384, 9.038, 22.684], [4.121, 0.405, 21.104], [8.319, 1.802, 19.531], [6.884, 5.534, 24.27], [5.634, 9.038, 22.686], [4.676, 9.468, 18.46], [6.592, 10.382, 20.288], [8.03, 3.784, 24.693], [6.611, 2.001, 20.643], [9.089, 0.139, 14.53], [7.913, 3.648, 17.463], [1.873, 9.83, 17.354], [7.893, 6.09, 16.268], [7.048, 4.036, 20.682], [4.788, 4.562, 13.689], [5.143, 2.744, 16.448], [5.52, 7.261, 16.974], [2.337, 3.27, 16.588], [0.571, 1.372, 15.757], [3.07, 0.735, 13.499], [1.688, 5.886, 20.34], [7.664, 8.368, 18.151], [9.809, 7.335, 21.017], [9.24, 5.999, 13.986], [9.256, 8.363, 15.509]]}, "structure_after_r2SCAN": {"cell_angstrom": [10.5, 10.5, 30.0], "elements": "O Si Si O O Si Si O O Si O O Si O O O O O Si O O O O O O O O O Si O O Si O O O Si Si O O O Si O O O Si O O Si O O Si Si Si O Si O O O O Si O O Si Si Si O Si Si O O O O O O Hf O Hf Hf O O O O Hf Hf O Hf O O O O O O Hf Hf O O Hf Hf O O Hf O O Hf Hf O O O O Hf Hf O O Hf O O Hf O O O O O Hf O O Hf O Hf O Hf O O O O Hf O O O Hf O O O O Hf Ra Ra Ra O O Ra O Ra O O Ra Ra O O Ra O", "tags": "0111010000010110100011110101010100000000111101111010001110010101110110011122112221212211122212112211221222211112112111221212121112222212112211211111111111111111", "positions_angstrom": [[0.079, 10.281, 7.658], [8.952, 2.075, 10.796], [7.064, 5.631, 10.871], [1.047, 3.627, 9.828], [1.404, 2.57, 7.455], [6.942, 3.38, 9.084], [5.028, 10.358, 7.023], [2.867, 2.865, 5.344], [10.083, 4.404, 7.678], [9.795, 4.608, 6.067], [2.537, 8.238, 8.427], [8.432, 3.059, 9.637], [1.362, 2.436, 5.833], [9.073, 8.886, 11.714], [5.071, 0.311, 11.115], [9.0, 10.304, 5.499], [8.134, 6.819, 10.467], [5.268, 10.115, 8.602], [1.043, 3.939, 8.254], [8.203, 4.44, 5.716], [8.736, 9.093, 9.087], [5.673, 6.371, 11.419], [0.781, 5.044, 12.072], [0.712, 9.014, 10.148], [4.459, 1.349, 6.719], [2.29, 2.968, 12.149], [0.972, 0.906, 5.443], [4.252, 8.328, 10.371], [0.024, 10.211, 6.021], [0.753, 7.616, 12.38], [4.045, 9.175, 6.49], [6.004, 1.676, 11.383], [6.815, 3.069, 7.499], [0.403, 8.743, 5.5], [2.076, 5.134, 7.86], [9.358, 0.05, 8.711], [3.682, 5.298, 8.081], [0.218, 3.483, 5.306], [10.279, 6.094, 5.617], [7.656, 1.917, 5.38], [4.265, 6.746, 10.745], [0.626, 10.25, 12.63], [7.549, 4.738, 12.064], [5.407, 2.238, 12.714], [0.621, 7.326, 6.24], [3.969, 5.608, 9.635], [7.659, 1.398, 11.558], [5.289, 9.562, 10.116], [6.693, 8.982, 10.61], [2.228, 7.192, 6.029], [0.221, 9.047, 11.73], [4.264, 2.882, 6.19], [7.805, 0.562, 6.244], [8.265, 0.832, 7.79], [0.985, 3.505, 11.462], [5.902, 2.482, 9.956], [6.69, 4.941, 9.429], [6.435, 10.212, 6.24], [4.238, 3.925, 7.448], [0.508, 2.686, 16.224], [4.31, 6.599, 7.328], [1.253, 6.546, 10.028], [3.308, 7.849, 7.038], [1.496, 6.407, 11.614], [1.12, 7.85, 9.082], [9.74, 0.877, 10.019], [7.058, 3.302, 5.928], [8.17, 8.425, 10.437], [3.106, 6.489, 11.869], [5.545, 3.432, 5.311], [0.199, 7.421, 7.824], [10.046, 2.747, 11.783], [4.018, 7.13, 20.523], [6.713, 6.743, 19.939], [3.964, 3.82, 22.726], [0.082, 3.823, 24.2], [3.929, 9.068, 19.912], [7.756, 10.242, 18.507], [5.379, 5.575, 22.243], [2.849, 5.57, 22.438], [2.523, 0.318, 24.248], [4.027, -0.135, 15.554], [6.627, 2.069, 23.826], [5.276, 5.443, 20.029], [8.101, 5.57, 22.438], [6.628, 9.068, 23.826], [5.243, 5.046, 18.054], [-0.278, 2.332, 17.627], [9.692, 9.315, 18.318], [7.773, 7.318, 24.25], [5.332, 3.823, 24.198], [5.376, 2.073, 22.241], [1.485, 5.425, 16.16], [1.378, 9.067, 23.828], [1.279, 3.292, 19.635], [3.136, 1.636, 18.104], [1.378, 5.569, 23.828], [3.965, 7.32, 22.727], [5.382, 2.397, 18.572], [0.402, 6.953, 16.766], [1.378, 2.069, 23.826], [0.082, 0.322, 24.199], [9.366, 3.895, 20.613], [9.215, 3.82, 22.726], [9.214, 7.321, 22.726], [0.081, 7.324, 24.202], [0.127, 2.074, 22.242], [6.882, 0.592, 16.877], [8.921, 5.731, 18.259], [0.085, 9.296, 20.123], [8.357, 5.696, 20.086], [2.85, 9.069, 22.438], [3.904, 3.75, 20.515], [4.865, 0.757, 17.036], [7.773, 0.318, 24.249], [1.972, 8.735, 19.541], [2.654, 1.97, 20.024], [9.227, 0.251, 20.582], [2.523, 7.316, 24.251], [2.85, 2.071, 22.437], [2.768, 5.402, 17.658], [8.1, 9.07, 22.438], [8.818, 7.448, 16.918], [2.524, 3.819, 24.252], [2.706, 6.034, 14.833], [9.214, 0.32, 22.725], [-0.182, 4.064, 15.57], [10.053, 2.178, 19.715], [1.076, 0.7, 19.917], [3.963, 0.32, 22.725], [5.331, 0.324, 24.199], [0.129, 5.574, 22.244], [8.1, 2.071, 22.436], [5.331, 7.323, 24.202], [3.829, 3.585, 17.551], [0.128, 9.073, 22.242], [3.832, 0.401, 20.671], [8.063, 1.911, 19.1], [6.628, 5.569, 23.828], [5.378, 9.073, 22.243], [4.344, 9.446, 18.066], [6.348, 10.539, 19.825], [7.774, 3.819, 24.25], [6.368, 2.076, 20.194], [8.838, 0.277, 14.26], [7.573, 3.677, 17.025], [1.473, 9.57, 16.749], [7.596, 6.264, 15.849], [6.805, 4.12, 20.275], [4.348, 4.41, 13.543], [4.764, 2.798, 16.031], [5.162, 7.32, 16.529], [2.023, 3.33, 16.386], [0.534, 1.35, 15.319], [2.972, 0.761, 13.354], [1.441, 5.868, 19.906], [7.268, 8.482, 17.704], [9.541, 7.384, 20.583], [9.15, 6.048, 13.76], [9.232, 8.545, 15.302]]}, "run_times": ["melt and quench of 2 cells with the learned potential PET-MAD, 64 runs (160 atoms): 1,939 to 7,159 s each on 4 vCPUs (AMD EPYC, Intel Xeon).", "r²SCAN relaxation, 127 runs (160 atoms): 325 to 2,593 s each on 16 vCPUs (AMD EPYC, Intel Xeon).", "HSE06 single point, 4 runs (160 atoms): 514 to 801 s each on 16 vCPUs (AMD EPYC, Intel Xeon)."]}